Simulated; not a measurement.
{"formula": "Na2YReN4", "space_group": "I2_12_12_1", "property": "spin–orbit splittings at the band edges", "method": {"name": "r²SCAN with spin–orbit coupling", "program": "dft", "known_error": "In our tests on 11 semiconductors with no atom heavier than tellurium, r²SCAN's split-off energies were typically 5% under the measured ones (in Carrier and Wei, arXiv:cond-mat/0403409), while its gaps are usually too narrow, and its spin splittings have had only one test against measurement (Sakano et al., arXiv:1205.3005)."}, "notes": ["The bands, and so the gap, were made self-consistent with spin–orbit coupling, with no atom moved.", "Coordinates of k are in the reciprocal axes of the conventional cell.", "The remaining notes are on the crystal's structure and ground state.", "The gap in r²SCAN is typically 20 to 30% too narrow, by our tests."], "values": {"r²SCAN_gap_without_the_coupling_eV": 1.9, "r²SCAN_gap_with_the_coupling_eV": 1.89, "valence_top_at": "near k = (0.17, 0.15, 0)", "conduction_bottom_at": "Γ", "valence_spin_splitting_meV": 8, "conduction_spin_splitting_meV": 0, "conduction_spin_splitting_coefficient_α_eV_Å": "under 0.05"}, "structure": {"cell": {"a": 6.918, "b": 7.503, "c": 8.865}, "sites": [["Na", "4a", 0.0518, 0, 0.25], ["Na", "4b", 0.25, 0.7713, 0], ["Y", "4b", 0.25, 0.2366, 0], ["Re", "4a", 0.6122, 0, 0.25], ["N", "8d", 0.0102, 0.0255, 0.9351], ["N", "8d", 0.2289, 0.3105, 0.2489]], "relaxed_in": "r²SCAN", "starting_structure": "a calculated one from the Alexandria database"}, "ground_state": {"method": "r²SCAN", "program": "dft", "energy_above_hull_meV_per_atom": 38, "magnetic_order": "none"}, "notes_on_the_results": {"notes": ["Without the coupling, neither edge is a threefold level that lies clear of the other bands, so no split-off energy is given.", "Spins at the valence edge: the band's two branches lie 7.9 meV apart. The edge lies 0.199 Å⁻¹ from Γ, where time reversal makes them meet, and 22 meV higher than the band there. That is more than the splitting, so the edge has been moved by something else, and no linear coefficient describes it. Close to Γ the band's branches part by 2αk, with α of 0.07 eV Å along [0 1 0] and next to nothing across it, which doesn't count as the edge's.", "Spins at the conduction edge: the band's two branches lie within 1 meV of each other. Near Γ they have no splitting that is linear in k, or one with a coefficient under 0.05 eV Å. The fit gives about 0.038, which is too small to be resolved here."]}, "run_times": {"this_property": ["r²SCAN+SOC single point with band energies (16 atoms, 45 k-points, with a search for the band edges over many further k-points): 49 s on 16 vCPUs (Intel Xeon)."]}}